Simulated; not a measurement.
{"formula": "BiPO4", "space_group": "P2_1/c", "property": "point defect", "of": {"defect": "F on O's site", "site": ["O", "4e", 0.4072, 0.2042, 0.1155]}, "method": {"name": "HSE06 supercell at one k-point, with the atoms held where r²SCAN left them after a search in PBEsol, and corrected for its size", "program": "VASP 6.6.1, with our DFT code for the band gap and the permittivities, and pydefect 0.10.1 for the correction"}, "notes": ["Only the nearest neighbours are listed, so longer bonds may be left out.", "In such a compound of Bi, HSE06's gap may be too wide as well as too narrow, and the levels' depths err with it.", "The remaining notes are on the crystal's structure and ground state.", "With spin–orbit coupling a gap in r²SCAN is usually too narrow, so it needn't be nearer the real one than the gap without."], "structure": {"cell": {"a": 6.486, "b": 6.966, "c": 8.172, "beta": 126.43}, "sites": [["Bi", "4e", 0.1979, 0.1429, 0.2858], ["P", "4e", 0.315, 0.6623, 0.2018], ["O", "4e", 0.1418, 0.6577, 0.6233], ["O", "4e", 0.1814, 0.5067, 0.2393], ["O", "4e", 0.3542, 0.6014, 0.0376], ["O", "4e", 0.4072, 0.2042, 0.1155]], "relaxed_in": "r²SCAN", "starting_structure": "a calculated one from the Materials Project"}, "values": {"host_band_gap_eV": 5.33, "stable_charges": [1, -1], "transition_levels": [{"charges": "+1/-1", "above_valence_band_eV": 4.36, "below_conduction_band_eV": 0.97}]}, "ground_state": {"method": "r²SCAN", "program": "our DFT code", "energy_above_hull_meV_per_atom": 0, "magnetic_order": "none"}, "notes_on_the_results": {"notes": ["Charges from +1 to −1 were calculated, in a supercell of 72 atoms whose images lie 9.5 Å apart. There, at one mean-value k-point, away from Γ, VASP relaxed twelve defect structures with PBEsol, and then, with r²SCAN, the best at each charge that the defect held. A relaxation stops, often at its first step in the second functional, once it is predicted to gain under 4 meV more in the first or 8 meV in the second, and that gain is counted. One that runs out of steps may have up to 50 meV left. The size correction (after Kumagai and Oba) uses a static permittivity of 21 to 72 by axis. Of three sites it is on the one that is lowest at a charge of +1, by 0.11 and 0.23 eV in PBEsol. Its other charges were started only there, and on another site its levels may differ. Of the four sites that O has, only three were calculated.", "VASP then ran HSE06 on four of the defect's structures and on the perfect cell, with the atoms held. Those are the states that were stable in r²SCAN or might become so, and the hybrid hasn't tested any other charge. The valence-band top is the perfect cell's highest level, moved by r²SCAN's step from its k-point to the true top, and the gap of 5.3 eV is HSE06's by our DFT code. These values leave out spin–orbit coupling, which narrows the ground state's gap by 0.70 eV.", "As the Fermi level rises through the gap, the defect's charge goes from +1 to −1. (+1/−1) lies 4.36 eV above the valence-band top and 0.97 eV below the conduction-band bottom. It takes more than one electron at once (negative U), and there the charge 0 lies 0.51 eV higher.", "Counting from the valence-band top, the study from r²SCAN's energies, in the same gap, has (+1/−1) at 4.28 eV.", "At a charge of +1, it has 1 P at 1.60 Å, where O had 1 P at 1.54 Å. At a charge of −1, it has 2 Bi at 2.24 Å and 4 O at 2.55 to 2.71 Å, where O had 1 P at 1.54 Å, 3 O at 2.39 to 2.90 Å and 1 Bi at 2.43 Å (of which 1 P is now 2.86 Å away), and lies 0.6 Å off the site, and one P atom has moved 0.9 Å away from the defect's site.", "The remaining notes are on the crystal's structure and ground state.", "Without spin–orbit coupling, a wide gap in r²SCAN of an oxide of Bi is typically within about 10% of the measured edge of absorption."], "on_the_method": {"known_error": "Twenty donors' levels were 0.13 eV from measured ones on average, but the eight deeper than 0.1 eV were 0.3 off and the worst 1.2."}}, "run_times": {"this_property": ["Our DFT code, r²SCAN single point (24 atoms, 36 k-points): 11 s on 4 vCPUs (AMD EPYC).", "Our DFT code, HSE06 single point with band energies (24 atoms, 3×3×3 k-mesh, bands at 4 k-points): 81 s on 16 vCPUs (Intel Xeon).", "Our DFT code, r²SCAN single point with band energies (24 atoms, 72 k-points, bands at 4 k-points): 9 s on 16 vCPUs (Intel Xeon).", "Our DFT code, r²SCAN DFPT Γ-point phonons, permittivity and Born charges with their ground state (24 atoms, 36 k-points, further k-points of its own for the field's response): 58 s on 16 vCPUs (AMD EPYC).", "pydefect, finite-size charge corrections, 17 runs: 2 to 5 s each on 4 vCPUs, summing to 47 s.", "Its runs, timed or not, include those on the perfect crystal, and the semilocal search for the defect's structures."]}}